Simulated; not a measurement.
{"title": "A matched pair for the selective deposition of TaN: Ta(NMe₂)₅, with Hacac as the inhibitor, on TaN(100) and on SiO₂", "precursor": "Ta(NMe₂)₅ [pentakis(dimethylamido)tantalum]", "inhibitor": "Hacac [acetylacetone (enol)]", "series": ["Selective deposition: each precursor, after Hacac [acetylacetone (enol)], on two surfaces. The first is bare cubic TaN(100), distorted, and the second is amorphous SiO₂ with 4.1 OH per nm²", "Selective deposition: Ta(NMe₂)₅ [pentakis(dimethylamido)tantalum], after each inhibitor, on two surfaces. The first is bare cubic TaN(100), distorted, and the second is amorphous SiO₂ with 4.1 OH per nm²"], "method": "Plane-wave PAW DFT, on periodic slabs. Learned potentials quenched any glass and proposed the poses and paths, and r²SCAN+rVV10 refined the lowest, so it gives the structures, bond lengths and charges. The other functionals' energies are single points on those structures, with hybrids only where the slab has a gap. A lower pose or path may exist, and only a few sorts of first reaction were searched. On a layer those were up to three sorts at what is left of the surface, and one attack on the inhibitor.", "known_errors": "Such calculations failed our test of whether they predict a measured selectivity. A kinetic rule, which we fixed beforehand, turned their energies into a call of growth on one surface, on the other, or with no selectivity. It was right for 22 of 50 published cases (44%), where always saying “no selectivity” is right for 25. Of the 25 selective cases it got 6 and had 3 backwards, and it called 9 of the other 25 selective. Where all the functionals agreed it was right for 19 of 38. On 24 further cases it got 11, as does that same guess. This tests the slabs, the energies and that rule together, and says nothing of any one energy's accuracy. The simpler comparisons of rates that are given here weren't tested themselves, and neither they nor the methods' agreement should be read as a forecast of whether or where a film grows. Each surface is one small, ideal patch, which is taken to stay as it is. A rate is that of the most reactive site that was found, however scarce, so a face with few such sites can seem as reactive as one with many. Steps, grain boundaries, dirt, later reactions, the precursor's decomposition in the gas and the growth of nuclei are left out, so a ratio of first steps' rates isn't a film's selectivity. This method's transition states missed our check against measurements: r²SCAN+rVV10 put 18 of 19, mostly of small molecules on silicon and metals, lower against the gas than experiments do, and was off by 0.38 eV on average (76% of their mean size, or 3.7 decades in a rate at 250 °C), and rev-vdW-DF2 by 0.30 eV (59%). A second check judged r²SCAN+rVV10's mean errors by pass marks that we fixed beforehand. Its measurements are mostly of small molecules, and its desorptions mostly of weakly bound ones, near 200 K. The 55 free-energy barriers to desorption from metals were 22% off, mostly too high, which passes, but is no better than guessing one value for all (rev-vdW-DF2 was 30% off, mostly too low, and misses). Without Au and Ag r²SCAN+rVV10's error is 32%, which would miss. The 31 on bare oxides and graphite were 18% off, which passes (rev-vdW-DF2 was 29% off, and misses). The 20 prefactors of desorption were 1.5 decades off, mostly too high, which only just passes, but is no better than guessing one value for all. The 16 free-energy barriers to a first reaction on metals were 26% off, mostly too low, which misses (rev-vdW-DF2 was 26% off, mostly too low, and misses). The 14 free-energy barriers to a layer's decomposition on metals were 51% off, mostly too high, which misses, and is no better than guessing one value for all (rev-vdW-DF2 was 50% off, and misses). The worst was four times too high, in a perfect layer that left its fragments no free site, and 3 more layers gave no value. The 10 chances that a precursor reacts at a collision were 4.2 decades off, too high in 8, which misses, and is no better than guessing one value for all (rev-vdW-DF2 was 4.0 decades off, too high in 8, and misses). About half of those references are our estimates from the dose that saturates a face, whereas the calculation is for its best site. The 12 chances that H₂ or CH₄ reacts at a collision with a metal were 1.6 decades off, too high in 12, which passes (rev-vdW-DF2 was 1.0 decades off, too high in 10, and passes). The 43 full layers' densities were 27% off, which misses. On metals the outcome was right for 42 of 43 molecules that react on heating, and 18 of 27 that leave whole, which misses. Another 5 of its slowest cases hadn't ended. No rate was checked for a precursor of Mo, Ru or Hf, on a native oxide, or for any precursor on a layer. The TaN(100) slab isn't in its lowest form. The values here count from the slab as it was prepared, unless they say otherwise. We didn't test whether a state has taken a lower form. Our TaN(100) has only three planes, which may be too few. The SiO₂ slab isn't in its lowest form. The values here count from the slab as it was prepared, unless they say otherwise.", "definitions": "Energies are electronic ones, in eV, with no zero-point term. A binding energy, a top and a reaction energy count from the surface and the molecule apart, and are negative where they lie lower. A reaction's top is its highest saddle, or what stands in for one, and its products may lie higher still. Its barrier is that top above the whole molecule's bound state, as it's given. No barrier was searched between that state and the gas or a path's start, so the desorption barrier is taken as the binding's size. A reaction's values are those of the site where its path was followed, and its product may lie lower at another. A table of the fastest reaction's rates takes each method's own fastest at each temperature. But on a layer each reaction's way in from the gas was followed too, and gives the top where it's the harder step. A star marks what is bound to the surface, and ·H a molecule or ligand that has taken up a hydrogen.", "rates": {"about": "Rates are by transition-state theory, from each named method's energies on r²SCAN+rVV10's structures, with a value for each temperature. The spread is the range of the methods' logarithms. rev-vdW-DF2 and optB88-vdW are close kin, so their agreement shows little. Gases are ideal, with their translation, rigid rotation, symmetry number and spin. Calculated vibrations are r²SCAN+rVV10's harmonic ones, of the whole molecule and of the surface's light atoms that it engages. A small imaginary one counts as real, and any under 50 cm⁻¹ is raised to that. Estimated vibrations come from a rule of ours, which turns a gas's rigid motions into soft vibrations and is fitted to calculated ones, so their prefactors are only typical ones. On 919 calculated states, most of them outside that fit, it misses the free energy's thermal part by 12% on average (about 13-fold in a rate at 280 °C), and by far more with bulky ligands, so it's shifted to match a like calculated state where there is one. For a bulky precursor that is bonded or reacting on an insulator's layer, that shift instead comes from fits of ours to how tightly its structure is held, made on about 4,000 calculated states. With each face left out in turn, they miss those states' thermal part by 5% on average (about threefold in a rate at 250 °C). They're less sure in the most crowded states, and at a top that is no saddle. On a conductor's layer the same fits are used, and are less sure, since they were made on insulators. They're corrected there by half of their mean miss on the clean face, for that precursor or else for others. Every site is taken to cover 0.2 nm², to match the calculated one, to ignore its neighbours and to trap each molecule that strikes it while it's empty. Desorption follows from that by detailed balance. “At once” marks a constant over kT/h, about 10¹³ s⁻¹, where this theory fails and no spread is given. A reaction's rate is how fast an unreacted site is converted for good, if that were its only reaction. A product can fall back until its by-product leaves, or until a further step uses it up, which is assumed to take a second. Only the time that a site spends unreacted is counted, so a rate can exceed that step's. An H atom that splits off an arriving molecule on a metal is assumed not to return. The rate includes the wait for a molecule, so it can't exceed the collisions, and methods that all reach that limit may still differ on the barrier. Tunnelling, other conformers and a weakly bound molecule's free gliding are left out, so the spread isn't the whole error. These are single steps on an ideal face, and not rates of growth.", "celsius": [150, 250, 350], "pressures_Pa": {"precursor": 10, "inhibitor": 100}}, "surfaces": {"TaN(100)": {"is": "bare cubic TaN(100), distorted", "note": "Real cubic TaN has vacancies. This perfect, thin slab distorts, which lifts one top N in four and lowers the energy by about 0.17 eV for each top Ta. That pattern is this cell's, not a measured one, and an adsorbate can change it.", "work_function_eV": {"r²SCAN+rVV10": 3.34}}, "SiO₂": {"is": "amorphous SiO₂ with 4.1 OH per nm²", "note": "This is one patch of 1.5 nm² of one glass, whose sites differ from each other and from other patches'. It has strained small rings, and hollows about 5 Å deep.", "slab's_band_edges_from_the_vacuum_eV": {"r²SCAN+rVV10": {"highest_filled": -8.15, "lowest_empty": -1.93}, "HSE06-D3(BJ)": {"highest_filled": -9.09, "lowest_empty": -1.75}}}}, "precursor_on_the_clean_surfaces": {"TaN(100)": {"cell": "1.54 nm², 96 atoms before the gas, 3×3 k-points and 510 eV", "doubts": ["Some of these results are doubtful; see the notes after them."], "whole_molecule": {"held_by": "1 bond between its Ta and the face's N and 3 bonds between its N and the face's Ta", "shortest_distances_Å": {"its Ta to the face's N": 1.99, "its N to the face's Ta": 2.21}, "its_most_stretched_bond": "Ta–N, by 21%", "bader_charge_of_the_bound_molecule_e": -0.54, "binding_energy_eV": {"r²SCAN+rVV10": -3.36, "rev-vdW-DF2": -2.42, "optB88-vdW": -2.8, "spread": "0.94 eV (28%)"}, "vibrations": "calculated", "desorption": {"log10_prefactor_per_second_at_250_C": 23.8, "log10_rate_constant_per_second": {"r²SCAN+rVV10": [-14.8, -7.4, -2.4], "rev-vdW-DF2": [-3.5, 1.7, 5.3], "optB88-vdW": [-8.1, -2.0, 2.2], "spread": [11.3, 9.1, 7.7]}}}, "fastest_reaction_by_r²SCAN+rVV10_at_250_C": {"equation": "Ta(NMe₂)₅ → Ta(NMe₂)₄* + NMe₂*", "doubts": ["Some of these results are doubtful; see the notes after them."], "sort": "scission of its Ta–NMe₂ bond", "lengths_at_its_top_Å": {"Ta–N, parting": 3.96}, "bader_charge_of_the_gas's_atoms_at_its_end_e": -0.87, "reaction_energy_eV": {"r²SCAN+rVV10": -5.32, "rev-vdW-DF2": -4.28, "optB88-vdW": -4.69, "spread": "1.04 eV (20%)"}, "vibrations": "calculated", "log10_prefactor_per_second_at_250_C": 14.4, "notes_on_the_results": {"doubts": ["One of its bonds parts where no saddle was located, so its saddle is that of another stage."]}}, "notes_on_the_results": {"doubts": ["The face has rearranged under the bound molecule, in that 2 of its Ta–N bonds parted. The binding includes that, and no barrier to it was searched for.", "The bound molecule has a bond far longer than in the gas (Ta–N, by 21%), so it's only loosely called whole.", "The single point of the bound molecule has a force of 0.13 eV/Å, where the run that made its structure had 0.03. That run had no spin, and the single point has moments.", "The program warned of the electronic state or energy of the bound molecule (changed order)."]}}, "SiO₂": {"whole_molecule": {"held_by": "2 hydrogen bonds between its N and the face's H", "shortest_distances_Å": {"its N to the face's H": 1.66}, "its_most_stretched_bond": "Ta–N, by 6%", "bader_charge_of_the_bound_molecule_e": 0.17, "binding_energy_eV": {"r²SCAN+rVV10": -1.24, "rev-vdW-DF2": -1.12, "optB88-vdW": -1.49, "HSE06-D3(BJ)": -1.28, "ωB97M-V": -1.2, "spread": "0.37 eV (30%)"}, "vibrations": "calculated", "desorption": {"log10_prefactor_per_second_at_250_C": 19.8, "log10_rate_constant_per_second": {"r²SCAN+rVV10": [5.8, 8.5, 10.3], "rev-vdW-DF2": [7.3, 9.7, 11.3], "optB88-vdW": [2.9, 6.1, 8.3], "HSE06-D3(BJ)": [5.3, 8.1, 10.0], "ωB97M-V": [6.3, 8.9, 10.6], "spread": [4.4, 3.6, 3.0]}}}, "fastest_reaction_by_r²SCAN+rVV10_at_250_C": {"equation": "O–H* + Ta(NMe₂)₅ → O–Ta(NMe₂)₄* + HNMe₂", "doubts": ["Some of these results are doubtful; see the notes after them."], "sort": "exchange of its NMe₂ with the face's O–H", "lengths_at_its_top_Å": {"O–H, parting": 1.13, "H–N, forming": 1.36, "Ta–O, forming": 3.22}, "reaction_energy_with_the_by_product_in_the_gas_eV": {"r²SCAN+rVV10": -1.57, "optB88-vdW": -1.75, "HSE06-D3(BJ)": -1.73, "ωB97M-V": -1.64}, "vibrations": "calculated", "log10_prefactor_per_second_at_250_C": 12.9, "notes_on_the_results": {"doubts": ["Another proposed path, which might be lower, came to nothing in DFT."]}}}}, "inhibitor_on_the_clean_surfaces": {"TaN(100)": {"cell": "1.54 nm², 96 atoms before the gas, 3×3 k-points and 540 eV", "doubts": ["Some of these results are doubtful; see the notes after them."], "whole_molecule": {"held_by": "2 bonds between its O and the face's Ta and 2 bonds between its C and the face's Ta", "shortest_distances_Å": {"its O to the face's Ta": 2.08, "its C to the face's Ta": 2.3}, "its_most_stretched_bond": "C–O, by 16%", "bader_charge_of_the_bound_molecule_e": -1.18, "binding_energy_eV": {"r²SCAN+rVV10": -3.48, "rev-vdW-DF2": -3.02, "optB88-vdW": -3.16, "spread": "0.46 eV (13%)"}, "vibrations": "calculated", "desorption": {"log10_prefactor_per_second_at_250_C": 20.2, "log10_rate_constant_per_second": {"r²SCAN+rVV10": [-20.4, -12.6, -7.4], "rev-vdW-DF2": [-15.0, -8.3, -3.7], "optB88-vdW": [-16.7, -9.6, -4.8], "spread": [5.4, 4.3, 3.7]}}}, "fastest_reaction_by_r²SCAN+rVV10_at_250_C": {"equation": "Hacac → acac* + H*, by O–H scission, with the H going to the face's N", "doubts": ["Some of these results are doubtful; see the notes after them."], "sort": "scission of its O–H bond at the face's N", "lengths_at_its_top_Å": {"O–H, parting": 1.25, "H–N, forming": 1.41}, "bader_charge_of_the_gas's_atoms_at_its_end_e": -1.26, "vibrations": "calculated", "log10_prefactor_per_second_at_250_C": 13.2, "notes_on_the_results": {"doubts": ["Another proposed path, which might be lower, came to nothing in DFT."]}}, "other_reactions": [{"equation": "Hacac → C₅H₈O₂*, with new covalent bonds", "notes_on_the_results": {"doubts": ["At 250 °C its product mostly falls back."]}}], "notes_on_the_results": {"doubts": ["The single point of the bound molecule has a force of 0.14 eV/Å, where the run that made its structure had 0.03. That run had no spin, and the single point has moments."]}}, "SiO₂": {"whole_molecule": {"held_by": "1 hydrogen bond between its O and the face's H", "shortest_distances_Å": {"its O to the face's H": 1.67}, "bader_charge_of_the_bound_molecule_e": 0.05, "binding_energy_eV": {"r²SCAN+rVV10": -1.15, "rev-vdW-DF2": -1.07, "optB88-vdW": -1.32, "HSE06-D3(BJ)": -1.18, "ωB97M-V": -1.15, "spread": "0.25 eV (22%)"}, "vibrations": "calculated", "desorption": {"log10_prefactor_per_second_at_250_C": 18.1, "log10_rate_constant_per_second": {"r²SCAN+rVV10": [5.5, 7.9, 9.5], "rev-vdW-DF2": [6.5, 8.7, 10.2], "optB88-vdW": [3.5, 6.3, 8.2], "HSE06-D3(BJ)": [5.1, 7.6, 9.3], "ωB97M-V": [5.5, 7.9, 9.6], "spread": [3.0, 2.4, 2.0]}}}, "fastest_reaction_by_r²SCAN+rVV10_at_250_C": {"equation": "OH* + Hacac → acac* + H₂O", "doubts": ["Some of these results are doubtful; see the notes after them."], "sort": "condensation of its O–H with the face's O–H group", "lengths_at_its_top_Å": {"O–H, parting": 1.37, "Si–O, parting": 1.82, "H–O, forming": 1.07, "Si–O, forming": 1.77}, "desorption_barrier_of_the_by_product_eV": {"r²SCAN+rVV10": 0.53, "rev-vdW-DF2": 0.36, "optB88-vdW": 0.45, "HSE06-D3(BJ)": 0.33, "ωB97M-V": 0.49, "spread": "0.20 eV (38%)"}, "vibrations": "calculated", "log10_prefactor_per_second_at_250_C": 11.8, "notes_on_the_results": {"doubts": ["A stretch of its way has no located saddle, and a higher one may lie there."]}}, "other_reactions": [{"equation": "Hacac → acac* + H*, by O–H scission, opening one of the face's Si–O bonds", "notes_on_the_results": {"doubts": ["At 250 °C its product mostly falls back."]}}]}}, "inhibitor_layers": {"TaN(100)": {"form": "a layer of whole Hacac molecules (Hacac → Hacac*)", "doubts": ["Some of these results are doubtful; see the notes after them."], "molecules_in_the_cell": 4, "height_Å": 4.1, "bonds_to_the_face": {"O–Ta": {"for_each_molecule": 2.0, "mean_Å": 2.12}, "C–Ta": {"for_each_molecule": 1.2, "mean_Å": 2.37}}, "share_of_the_face_hidden_from_above": 0.87, "widest_opening_from_above_Å": 1.7, "widest_opening_with_one_missing_Å": 4.2, "energy_of_adding_the_first_eV": {"r²SCAN+rVV10": -3.47, "rev-vdW-DF2": -3.03, "optB88-vdW": -3.16, "spread": "0.44 eV (13%)"}, "notes_on_the_results": {"doubts": ["The program warned of the clean slab (uncompensated moments).", "The single point of the cell with 1 molecule lies 0.05 eV below its relaxation's last energy, so the two are in unlike electronic states.", "The single point of the cell with 5 molecules lies 0.10 eV below its relaxation's last energy, so the two are in unlike electronic states.", "In the layer with a hole other bonds changed as DFT relaxed it (1 C–O parted), which its energy includes."]}}, "SiO₂": {"doubts": ["Some of these results are doubtful; see the notes after them."], "molecules_in_the_cell": 1, "molecules_per_nm2": 0.7, "height_Å": 4.3, "bonds_to_the_face": {"O–Si": {"for_each_molecule": 2.0, "mean_Å": 1.82}}, "hydrogen_bonds": {"the face's O–H to its O": {"for_each_molecule": 1.0, "mean_Å": 1.97}}, "share_of_the_face_hidden_from_above": 0.24, "widest_opening_from_above_Å": 8.0, "face's_protons_left_in_the_cell": {"O–H": 7}, "energy_of_adding_the_first_eV": {"r²SCAN+rVV10": -1.19, "rev-vdW-DF2": -1.0, "optB88-vdW": -1.19, "HSE06-D3(BJ)": -1.16, "ωB97M-V": -1.25, "spread": "0.25 eV (21%)"}, "notes_on_the_results": {"doubts": ["By r²SCAN+rVV10 this form wouldn't be taken up in 100 s at 100 Pa and then stay for a second, between 100 and 300 °C, so the layer may not form.", "The layer that we call full hides 24% of the face, not counting the face's own groups, and has an opening 8.0 Å wide. One more molecule can be added, and only our criterion on its energy stops the layer there."]}}}, "precursor_on_a_full_layer": {"TaN(100)": {"cell": "1.54 nm², with 156 atoms in the slab and its layer, 3×3 k-points and a cutoff of 540 eV", "not_searched": ["The products of an attack at the inhibitor's own O–H didn't keep their bonds as DFT relaxed them."], "whole_molecule": {"held_by": "no bond or hydrogen bond, going by distances", "shortest_distances_Å": {"its Ta to an inhibitor's H": 3.26}, "height_of_its_Ta_above_the_undisturbed_layer's_highest_heavy_atom_Å": 2.9, "bader_charge_of_the_bound_molecule_e": 0.01, "binding_energy_eV": {"r²SCAN+rVV10": -0.81, "rev-vdW-DF2": -0.66, "optB88-vdW": -0.99, "spread": "0.33 eV (41%)"}, "vibrations": "estimated", "desorption": {"log10_rate_constant_per_second": {"r²SCAN+rVV10": [11.3, 12.9, "at once"], "rev-vdW-DF2": ["at once", "at once", "at once"], "optB88-vdW": [9.2, 11.2, 12.5]}}}}, "SiO₂": "It wasn't calculated, since this layer isn't shown to stay at any of these temperatures, by any of the methods."}, "precursor_on_a_layer_with_one_molecule_missing": {"TaN(100)": {"cell": "1.54 nm², with 141 atoms in the slab and its layer, 3×3 k-points and a cutoff of 540 eV", "whole_molecule": {"held_by": "no bond or hydrogen bond, going by distances", "shortest_distances_Å": {"its H to the face's Ta": 2.43}, "height_of_its_Ta_above_the_undisturbed_layer's_highest_heavy_atom_Å": 1.4, "bader_charge_of_the_bound_molecule_e": 0.01, "binding_energy_eV": {"r²SCAN+rVV10": -1.12, "rev-vdW-DF2": -0.8, "optB88-vdW": -1.2, "spread": "0.40 eV (36%)"}, "vibrations": "estimated", "desorption": {"log10_rate_constant_per_second": {"r²SCAN+rVV10": [7.6, 9.9, 11.5], "rev-vdW-DF2": [11.4, 13.0, "at once"], "optB88-vdW": [6.7, 9.2, 10.8], "spread": [4.7, 3.8, null]}}}, "fastest_reaction_by_r²SCAN+rVV10_at_250_C": {"equation": "[C₅H₇O₂]H* + Ta(NMe₂)₅ → [C₅H₇O₂]Ta(NMe₂)₄* + HNMe₂, where the inhibitor's group is in square brackets", "doubts": ["Some of these results are doubtful; see the notes after them."], "sort": "an attack at the inhibitor's own O–H", "lengths_at_its_top_Å": {"O–H, parting": 1.15, "H–N, forming": 1.39, "Ta–O, forming": 3.91}, "reaction_energy_with_the_by_product_in_the_gas_eV": {"r²SCAN+rVV10": -0.5, "rev-vdW-DF2": -0.11, "optB88-vdW": -0.53, "spread": "0.42 eV (84%)"}, "desorption_barrier_of_the_by_product_eV": {"r²SCAN+rVV10": 0.4, "rev-vdW-DF2": 0.27, "optB88-vdW": 0.36, "spread": "0.13 eV (32%)"}, "vibrations": "estimated", "log10_prefactor_per_second_at_250_C": 12.7, "notes_on_the_results": {"doubts": ["Its saddle wasn't followed down to the reactants and the products.", "Other bonds changed too, or an inhibitor was pushed up, and the energies include that."]}}, "other_reactions": [{"equation": "Ta(NMe₂)₅ → Ta(NMe₂)₄* + NMe₂*", "doubts": ["Some of these results are doubtful; see the notes after them."], "r²SCAN+rVV10": {"reaction_energy_eV": -1.14}, "notes_on_the_results": {"doubts": ["Its saddle wasn't followed down to the reactants and the products.", "Its product has a TaC₈H₂₄N₄ with no bond to the face or the layer. Whether that would stay wasn't calculated."]}}]}, "SiO₂": "It wasn't calculated, since this layer isn't shown to stay at any of these temperatures, by any of the methods."}, "comparison": {"about": "These are calculated steps on ideal slabs, and no forecast of whether or where a film grows, even where the methods agree. A rule that we built on such steps called 22 of 50 published cases of selective deposition rightly (44%), where always saying “no selectivity” gets 25. What follows comes from the same states as the rates above. The precursor's uptake is how often an empty site gains it for at least a second. Where the bound molecule stays that long, every collision is assumed to count, less any that a calculated saddle before that state turns back. Otherwise it's the collisions times the chance of its likeliest reaction that leaves its central atom there. It has a range where a product can fall back or carry that atom off, or where the whole molecule, if it ignored its neighbours, would fill most sites but leaves within a second, as the further step that uses that state up takes a second or no time. Where r²SCAN+rVV10 has a by-product leave within that second, its calculated exit is the further step, and gives no range. By our own criterion the inhibitor stays where a lone molecule takes the layer's form within 100 s at 100 Pa, and then can't return to the gas within a second. A form that loses an H to a metal, or an acidic one to a bare metallic nitride's N or a metal's adsorbed O (whose hop to the metal is assumed), stays instead unless it's over 0.2 eV uphill in free energy, with that H adsorbed or gone as H₂ at 0.1 Pa, and always where we lack the H's energy. The layer is then taken to be complete, unless heat removes one of its molecules, or takes one over the top of a scission on a metal (other than a β hydrogen's), within a second, which may only thin it, and the precursor then has no rate. Nor has it where a form that wouldn't last crosses such a top, or loses one of two fragments other than H, sooner than it returns to the gas. Otherwise, where no form stays the surface is taken to be clean, though a few molecules may still break there, and where only another form does, whose layer wasn't calculated, the precursor has no rate. A layer is full by our own cut-off on what a further molecule gains, and a missing molecule's site is as it was before the inhibitor came. Further bonds, cross-links and reactions of a molecule's leftover ligands are left out, and only a few sorts of loss were searched. A form that has given off a by-product is assumed not to return, though on a hydroxylated oxide it might, by taking a neighbouring OH's proton.", "the_inhibitor's_fate": {"TaN(100)": {"r²SCAN+rVV10": ["stays", "stays", "stays"], "rev-vdW-DF2": ["stays", "stays", "is thinned by heat"], "optB88-vdW": ["stays", "stays", "stays"]}, "SiO₂": {"r²SCAN+rVV10": ["reacts too slowly to stay", "doesn't stay", "doesn't stay"], "rev-vdW-DF2": ["reacts too slowly to stay", "doesn't stay", "doesn't stay"], "optB88-vdW": ["reacts too slowly to stay", "doesn't stay", "doesn't stay"], "HSE06-D3(BJ)": ["reacts too slowly to stay", "doesn't stay", "doesn't stay"], "ωB97M-V": ["reacts too slowly to stay", "reacts too slowly to stay", "doesn't stay"]}}, "log10_of_the_precursor's_uptake_on_TaN(100)_over_that_on_SiO₂": {"without the inhibitor": {"r²SCAN+rVV10": [0.0, 0.0, 0.0], "rev-vdW-DF2": [0.0, 0.0, 0.0], "optB88-vdW": [0.0, 0.0, 0.0], "spread": [0.0, 0.0, 0.0]}}, "at_250_C": {"the inhibitor": "By r²SCAN+rVV10, on TaN(100) the inhibitor stays, and on SiO₂ it doesn't stay. On TaN(100) a lone molecule also reacts with the face, which this layer of whole molecules leaves out. On TaN(100) no rate is given for the layer's loss by NH₃. On SiO₂ the inhibitor would react in about 10^3.6 s, so a longer dose or a slightly lower barrier would leave some of it. The film's own surface is like TaN(100), so in this model further doses of the inhibitor would fare on the film as they do there.", "without the inhibitor": "By r²SCAN+rVV10, on TaN(100) the precursor binds by 3.4 eV and stays, and is assumed to be taken up at every collision, which is an upper limit, as any barrier on its way in is left out. On TaN(100) its bound state already has a bond far longer than in the gas, and so is partly reacted. On TaN(100) the face has to rearrange to reach its bound state. On SiO₂ the precursor is taken up by reacting (O–H* + Ta(NMe₂)₅ → O–Ta(NMe₂)₄* + HNMe₂), at about 10^4 s⁻¹. Its calculated uptake is within tenfold on the two by all 3 methods. It's over 1 s⁻¹ on both by all 3 methods."}}, "run_times": {"about": "Measured hours of all the calculations that this pair draws on, most of which other records share. A card is a GPU.", "programs": ["dft", "dft", "PET-MAD-S 1.6.0", "simple-dftd3 1.7"], "r²SCAN+rVV10": {"core_hours": 5721.81}, "rev-vdW-DF2": {"core_hours": 311.97}, "optB88-vdW": {"core_hours": 390.02}, "HSE06-D3(BJ)": {"core_hours": 6.87, "card_hours": 0.06}, "ωB97M-V": {"core_hours": 12.08, "card_hours": 0.12}, "searches, and other runs": {"core_hours": 880.77, "card_hours": 0.26}}}